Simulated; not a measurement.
{"formula": "Ca5YZn6", "space_group": "Cmmm", "property": "relaxed structure and formation energy", "method": {"name": "r²SCAN", "program": "dft", "known_error": "On alloys and other crystals with few anions or none in our tests, it missed measured formation enthalpies by 0.05 eV per atom and volumes by 1.5% on average. Its competing phases and elements may have used any of our builds. Put on one zero, their energies agreed within 0.13 meV per atom in nine of ten, but about one magnetic run in fifty ended in another state."}, "notes": ["A learned potential took the relaxation's first steps, and DFT finished it. No distortion of lower symmetry was looked for, except any that an order of spins or orbitals brings, so the crystal may be unstable against one.", "The hull is built from a list of measured and predicted phases of these elements, in the same method. Most of those were relaxed by a learned potential and then loosely by DFT, which in a few left the potential's cell as it was.", "In our tests the cohesive energies of 22 transition metals missed by 0.4 eV per atom on average, and a compound carries its elements' errors in proportion.", "The states at the Fermi level are averaged over about 0.1 eV.", "A label such as Ca1 counts that element's sites, in the structure's order.", "The formation energy is relative to fcc Ca, hcp Y (ferromagnetic in r²SCAN, unlike the real metal; the moments lower that metal by about 40 meV per Y atom) and hcp Zn.", "Our list of phases has no other structure of this formula, so none was compared."], "values": {"formation_energy_eV_per_atom": -0.26, "energy_above_hull_meV_per_atom": 22, "cohesive_energy_eV_per_atom": 2.21, "band_gap_eV": 0.0, "states_at_fermi_level_per_eV_per_atom": 0.61, "unenhanced_sommerfeld_coefficient_mJ_per_K2_per_mol_of_atoms": 1.44, "density_g_per_cm3": 3.93, "volume_Å3_per_atom": 23.98, "magnetic_order": "none", "dimensions_of_bonding": 3, "is_polar": false, "nearest_neighbours_Å": {"Y–Zn": 3.06, "Ca–Zn": 3.1}, "neighbours": {"Ca1": "8 Zn (4 at 3.12 and 4 at 3.22 Å), 4 Ca at 3.63 Å and 2 Y at 3.64 Å", "Ca2": "8 Zn (4 at 3.17 and 4 at 3.23 Å) and 6 Ca (4 at 3.63 and 2 at 3.64 Å)", "Ca3": "8 Zn (2 at 3.10, 4 at 3.12 and 2 at 3.15 Å), 4 Ca (2 at 3.59 and 2 at 3.64 Å) and 2 Y at 3.65 Å", "Y": "8 Zn (4 at 3.06 and 4 at 3.07 Å) and 6 Ca (2 at 3.64 and 4 at 3.65 Å)", "Zn1": "2 Y at 3.07 Å and 6 Ca (2 at 3.10, 2 at 3.22 and 2 at 3.23 Å)", "Zn2": "1 Y at 3.06 Å and 7 Ca at 3.12 to 3.23 Å"}, "shortest_distances_of_other_pairs_Å": {"Zn–Zn": 3.38}, "lowest_mixture_of_other_formulas": [{"formula": "CaZn", "space_group": "Pnma", "share_of_atoms": 0.417, "formation_energy_eV_per_atom": -0.252, "structure_is_by_analogy": true}, {"formula": "Ca5Zn3", "space_group": "I4/mcm", "share_of_atoms": 0.333, "formation_energy_eV_per_atom": -0.191, "structure_is_from": "the Materials Project"}, {"formula": "YZn2", "space_group": "Imma", "share_of_atoms": 0.25, "formation_energy_eV_per_atom": -0.453, "structure_is_by_analogy": true}], "energy_above_that_mixture_meV_per_atom": 22}, "structure": {"cell": {"a": 5.132, "b": 15.415, "c": 7.273}, "sites": [["Ca", "2a", 0, 0, 0], ["Ca", "4i", 0, 0.3331, 0], ["Ca", "4j", 0, 0.3314, 0.5], ["Y", "2d", 0, 0, 0.5], ["Zn", "4l", 0, 0.5, 0.2679], ["Zn", "8n", 0, 0.1622, 0.2564]], "relaxed_in": "r²SCAN", "before_relaxation": {"source": "a calculated one from the Alexandria database", "space_group": "Cmmm", "cell": {"a": 5.17, "b": 15.457, "c": 7.345}, "sites": [["Ca", "2a", 0, 0, 0], ["Ca", "4i", 0, 0.3331, 0], ["Ca", "4j", 0, 0.3322, 0.5], ["Y", "2d", 0, 0, 0.5], ["Zn", "4l", 0, 0.5, 0.2632], ["Zn", "8n", 0, 0.1627, 0.2558]]}}, "notes_on_the_results": {"notes": ["The relaxed crystal is itself among the listed phases, one from Alexandria.", "No lower state came from starting with parallel spins."]}, "run_times": {"relaxation_and_ground_state": ["The learned potential PET-MAD, first guess at the structure, which DFT may not use (12 atoms): 10 s on 4 vCPUs (AMD EPYC).", "r²SCAN single point, 2 runs (12 atoms): 14 s (144 k-points, light settings) and 25 s (48 k-points, spin-polarised) on 4 vCPUs (AMD EPYC).", "r²SCAN single point, 3 runs (12 atoms): from 9 s (144 k-points, spin-polarised, light settings) to 12 s (320 k-points) on 16 vCPUs (AMD EPYC), summing to 33 s.", "r²SCAN relaxation (12 atoms, 144 k-points, 5 steps): 11 s on 16 vCPUs (AMD EPYC).", "r²SCAN single point with band energies (12 atoms, 160 k-points, bands at 152 k-points): 21 s on 16 vCPUs (AMD EPYC).", "Together these used 21 vCPU-minutes."]}}